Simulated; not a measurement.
{"formula": "La6Si2Sb", "space_group": "Immm", "property": "Bader charges", "method": {"name": "r²SCAN, with Bader's analysis of the density", "program": "our DFT code", "known_error": "In our tests on over 100 crystals, our DFT code's and VASP's mean charges of an element differed by 0.01 e in the median, and by about 0.3 e at most, in perchlorates, where our DFT code's match a calculation with all the electrons."}, "notes": ["Sites are numbered by element in the order of the structure's list, and are given only where an element's atoms differ by 0.05 e or more.", "A Bader charge is not an oxidation state: in a salt it's usually smaller, and in an alloy it also counts how the atoms share the space.", "Our own script averages the atoms' charges, and gives any maximum of the density on a bond between two like atoms of a non-metal or metalloid to those atoms.", "Electrons between the atoms, as in an electride, count as an atom's unless the density has a maximum there.", "The values leave out spin–orbit coupling."], "caution": "The crystal's structure or ground state is in some doubt; see the notes after the results.", "values": {"mean_charges_e": {"La": 0.84, "Si": -1.57, "Sb": -1.9}, "charges_of_unlike_sites_e": {"La1": 0.7, "La2": 0.88, "La3": 0.94, "Si1": -1.53, "Si2": -1.61}, "mean_basin_volumes_Å3": {"La": 29.4, "Si": 28.6, "Sb": 43.7}}, "structure": {"cell": {"a": 9.828, "b": 10.243, "c": 11.023}, "sites": [["La", "8l", 0, 0.293, 0.2382], ["La", "8m", 0.2095, 0, 0.1823], ["La", "8n", 0.2772, 0.3073, 0], ["Si", "4g", 0, 0.118, 0], ["Si", "4i", 0, 0, 0.3907], ["Sb", "2b", 0, 0.5, 0.5], ["Sb", "2d", 0.5, 0, 0.5]], "relaxed_in": "r²SCAN", "starting_structure": "a calculated one from the Alexandria database"}, "ground_state": {"method": "r²SCAN", "program": "our DFT code", "energy_above_hull_meV_per_atom": 51, "magnetic_order": "ferromagnetic", "kind_of_order_is_decided_in_this_method": false}, "notes_on_the_results": {"notes": ["The remaining notes are on the crystal's structure and ground state.", "The magnetic order is undecided, since the lowest states are too close to rank with confidence. DFT often gives a metal weak moments that the real one lacks, so this one's may not be real."]}, "run_times": {"this_property": ["Our DFT code, r²SCAN single point with Bader charges, 2 runs (18 atoms, 192 k-points, spin-polarised): 79 s to 2.4 min each on 16 vCPUs (AMD EPYC)."]}}